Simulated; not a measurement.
{"formula": "Ba5CaAu4", "space_group": "C2/m", "property": "electric field gradients and quadrupole couplings", "method": {"name": "r²SCAN", "program": "dft", "known_error": "These runs use's own PAW data, which differ from the ground state's."}, "notes": ["The gradients are for atoms at rest. Vzz is the tensor's principal value of largest size. A coupling is the size of eQVzz/h, for the isotope's tabulated quadrupole moment Q (Stone, IAEA, INDC(NDS)-0833, 2021). A site's number counts its element's sites in the structure's order.", "Spin–orbit coupling is left out, which can move the gradients at and beside Au. In our tests it moved some heavy elements' by next to nothing, and Bi's in Bi₂Se₃ by over half."], "caution": "Some of these results are doubtful; see the notes after them.", "values": {"sites": {"Ba1": {"Vzz_1e21_V_per_m2": 9.29, "asymmetry": 0.1, "isotope": "137Ba", "quadrupole_coupling_size_MHz": 53.0, "highest_NQR_line_MHz": 26.6}, "Ba2": {"Vzz_1e21_V_per_m2": -4.32, "asymmetry": 0.37, "isotope": "137Ba", "quadrupole_coupling_size_MHz": 24.7, "highest_NQR_line_MHz": 12.6}, "Ba3": {"Vzz_1e21_V_per_m2": -1.06, "asymmetry": 0.09, "isotope": "137Ba", "quadrupole_coupling_size_MHz": 6.03, "highest_NQR_line_MHz": 3.02}, "Ca": {"Vzz_1e21_V_per_m2": 0.28, "asymmetry": 0.09, "isotope": "43Ca", "quadrupole_coupling_size_MHz": 0.275, "highest_NQR_line_MHz": 0.059}, "Au1": {"Vzz_1e21_V_per_m2": -12.3, "asymmetry": 0.26, "Vzz_axis": "along its bonds to Ba and Ca", "isotope": "197Au", "quadrupole_coupling_size_MHz": 162, "highest_NQR_line_MHz": 81.9}, "Au2": {"Vzz_1e21_V_per_m2": 11.7, "asymmetry": 0.18, "Vzz_axis": "towards a neighbouring Ba", "isotope": "197Au", "quadrupole_coupling_size_MHz": 155, "highest_NQR_line_MHz": 77.8}}}, "structure": {"cell": {"a": 20.142, "b": 4.647, "c": 9.174, "beta": 103.82}, "sites": [["Ba", "2a", 0, 0, 0], ["Ba", "4i", 0.3332, 0, 0.6548], ["Ba", "4i", 0.339, 0, 0.1765], ["Ca", "2c", 0, 0, 0.5], ["Au", "4i", 0.1609, 0, 0.585], ["Au", "4i", 0.4982, 0, 0.7314]], "relaxed_in": "r²SCAN", "starting_structure": "a calculated one from the Alexandria database"}, "ground_state": {"method": "r²SCAN", "program": "dft", "energy_above_hull_meV_per_atom": 57, "magnetic_order": "none"}, "notes_on_the_results": {"notes": ["By Löwdin's projections in the DFT code, Au1's d orbitals hold 9.70 electrons, and dxy + dx²−y² − (dxz + dyz)/2 − dz² is −0.02, with z along the axis of Vzz; Au2's d orbitals hold 9.72 electrons, and dxy + dx²−y² − (dxz + dyz)/2 − dz² is +0.02, with z along the axis of Vzz. These counts move charge from anions to cations, so they compare only between sites with like neighbours, and to about 0.03 electron. A positive imbalance makes Vzz more positive, but uneven p orbitals, which aren't counted, often outweigh it.", "The gradient at Au1 and Au2 is less sure than the known error says. Those of linear gold(I) were 11 to 38% too small, and those of square-planar gold(III) up to 1.9 mm/s off, most of all where the measured one is near zero.", "At Ba1, Ba2, Ba3 and Ca, a coarser mesh of k-points may change the gradient by up to a quarter, or by 0.04 × 10²¹ V/m² where it is small."]}, "run_times": {"this_property": ["r²SCAN single point with electric field gradients (10 atoms, 972 k-points): 47 s on 16 vCPUs (Intel Xeon).", "r²SCAN single point with electric field gradients on a coarser k-mesh as a check (10 atoms, 525 k-points): 4.8 min on 4 vCPUs (Intel Xeon).", "r²SCAN single point (10 atoms, 240 k-points): 15 s on 16 vCPUs (AMD EPYC).", "Together these used 36 vCPU-minutes."]}}